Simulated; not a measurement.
{"formula": "Ag4Ga5Al", "space_group": "P2/m", "property": "optical response and colour of a metal", "method": {"name": "r²SCAN", "program": "dft", "known_error": "In our tests on 21 metals, its reflectance near 633 nm missed the measured one by 4 percentage points in the median, but by 19 to 28 in copper, TiN and AuAl₂, and in an earlier test by 38 in VN."}, "notes": ["The spectrum is that of independent particles, without local fields or spin–orbit coupling. The free electrons' damping isn't calculated, but taken as 0.1 eV. The transitions between bands are smeared by 0.1 eV, and their lifetimes, which would smooth peaks and dips, are left out.", "A reflectance is a flat surface's at normal incidence, and the colour is that of its mirror reflection in daylight. They and ε are means over polarisations. The film is free-standing and has that mean ε, and the sunlight is AM1.5G. The sphere is far smaller than the wavelength, and a value for a range is a mean over photon energy. The dip is the lowest clear local minimum from 390 to 750 nm, and its place is only rough.", "r²SCAN puts the filled d bands of Ag too high, so any transitions from them begin too low, in a true metal by some tenths of an eV.", "The lowest plasmon is taken as the first energy at which ε₁ rises through zero with an ε₂ under 2, or under 5 if that zero is sharp. The strongest peak of energy loss can lie far higher. Over 8 eV ε₁ often grazes zero, so the plasmon can be many eV wide, and another zero could have counted. Its energy hasn't been tested against measurement."], "caution": "The crystal's structure or ground state is in some doubt; see the notes after the results.", "structure": {"cell": {"a": 2.943, "b": 2.817, "c": 20.723, "beta": 89.97}, "sites": [["Ag", "2m", -0.0003, 0, 0.6926], ["Ag", "2m", 0.4939, 0, 0.9013], ["Ga", "1b", 0, 0.5, 0], ["Ga", "2n", 0.0076, 0.5, 0.195], ["Ga", "2n", 0.5002, 0.5, 0.4048], ["Al", "1c", 0, 0, 0.5]], "relaxed_in": "r²SCAN", "starting_structure": "a calculated one from the Alexandria database"}, "values": {"unscreened_plasma_energy_of_free_electrons_eV": 7.74, "least_unscreened_plasma_energy_over_polarisations_eV": 5.67, "polarisation_of_plasmon_and_onset": "in the direction in which the crystal conducts best", "lowest_plasmon_eV": 12.53, "interband_onset_eV": null, "reflectance_percent": {"450 nm": 76, "550 nm": 78, "633 nm": 79, "650 nm": 79}, "permittivity_at_633_nm": {"ε1": -26, "ε2": 23}, "dip_in_reflectance": {"wavelength_nm": 400, "reflectance_percent": 75}, "interband_ε2": {"0.5 eV": 126, "0.75 eV": 65, "1 eV": 44, "1.25 eV": 42, "1.5 eV": 27, "2 eV": 21, "3 eV": 11, "5 eV": 3.2}, "plasmonic_quality_−ε1/ε2_at_633_nm": 1.1, "colour_CIELAB": {"L*": 91, "a*": 1, "b*": 2, "C*": 2}, "sunlight_absorbed_by_an_opaque_piece_percent": 18, "daylight_through_a_10_nm_film_percent": 17, "width_of_hyperbolic_range_eV": 0.0, "absorption_of_a_small_sphere_in_water_um2_per_um3": {"400 to 700 nm": 8.2, "700 to 1350 nm": 2.0}, "mean_interband_ε2_from_800_to_2500_nm": 55}, "ground_state": {"method": "r²SCAN", "program": "dft", "energy_above_hull_meV_per_atom": 99, "magnetic_order": "none"}, "notes_on_the_results": {"notes": ["The free electrons' plasma energy is 7.74 eV (9.1 along b, 8.1 along a and 5.7 along c). The plasmon is given for light polarised in the direction in which the crystal conducts best. With the transitions between bands, the lowest plasmon lies at 12.53 eV, where that polarisation's ε₁ rises through zero and ε₂, with the free electrons' part, is 0.92.", "For light polarised in the direction in which the crystal conducts best, the ε₂ of the transitions between bands is already over 1 at 0.3 eV, the lowest energy that is looked at, so no onset is given. A clear window, in which it stays under 1 just above the plasmon, is looked for only where the plasmon lies under 5 eV.", "At 633 nm, by axis, ε is −34 + 15i along b, −32 + 22i along a and −12 + 31i along c. Depending on the polarisation, the reflectance runs from 68 to 88%, a contrast of 20 points.", "The absorption of a small sphere of it in water has no strong, clear peak between 0.5 and 5 eV, but rises to 151 μm² per μm³ by 5 eV. The sphere's plasmon needs ε₁ near −3.5 and a small ε₂.", "The remaining notes are on the crystal's structure and ground state.", "The crystal's relaxation moved far from the starting structure.", "The crystal's structure is within 0.1 Å of space group Pmmm."]}, "run_times": {"this_property": ["r²SCAN single point with independent-particle optics (10 atoms, 432 k-points, 216-point k-mesh for the optics, 127 bands, k·p interpolation between the k-points): 58 s on 16 vCPUs (AMD EPYC)."]}}